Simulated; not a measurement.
{"formula": "RbSrFeBr5", "space_group": "C2/c", "property": "Bader charges", "method": {"name": "r²SCAN+U+rVV10 (U = 2.5 eV on Fe), with Bader's analysis of the density", "program": "our DFT code", "known_error": "In our tests on over 100 crystals, our DFT code's and VASP's mean charges of an element differed by 0.01 e in the median, and by about 0.3 e at most, in perchlorates, where our DFT code's match a calculation with all the electrons."}, "notes": ["Sites are numbered by element in the order of the structure's list, and are given only where an element's atoms differ by 0.05 e or more.", "A Bader charge is not an oxidation state: in a salt it's usually smaller, and in an alloy it also counts how the atoms share the space.", "Our own script averages the atoms' charges, and gives any maximum of the density on a bond between two like atoms of a non-metal or metalloid to those atoms.", "The remaining notes are on the crystal's structure and ground state.", "In our tests on five chlorides and bromides, the gap in r²SCAN with a U was up to 1.5 eV too narrow.", "r²SCAN+U+rVV10 can choose the wrong magnetic order, or give one to a crystal that really has none."], "caution": "The crystal's structure or ground state is in some doubt; see the notes after the results.", "values": {"mean_charges_e": {"Rb": 0.87, "Sr": 1.59, "Fe": 1.22, "Br": -0.74}, "charges_of_unlike_sites_e": {"Br1": -0.79, "Br2": -0.72, "Br3": -0.72}, "mean_basin_volumes_Å3": {"Rb": 30.2, "Sr": 19.5, "Fe": 14.9, "Br": 44.4}}, "structure": {"cell": {"a": 9.471, "b": 12.898, "c": 10.378, "beta": 112.28}, "sites": [["Rb", "4e", 0, 0.3571, 0.25], ["Sr", "4a", 0, 0, 0], ["Fe", "4e", 0, 0.6827, 0.25], ["Br", "4e", 0, 0.1018, 0.25], ["Br", "8f", 0.1265, 0.2118, 0.6275], ["Br", "8f", 0.17, 0.4269, 0.9442]], "relaxed_in": "r²SCAN+U+rVV10 (U = 2.5 eV on Fe)", "starting_structure": "a calculated one from the Alexandria database"}, "ground_state": {"method": "r²SCAN+U+rVV10", "program": "our DFT code", "energy_above_hull_meV_per_atom": 79, "magnetic_order": "antiferromagnetic", "kind_of_order_is_decided_in_this_method": false}, "notes_on_the_results": {"notes": ["The basins leave out 2% of the cell, where the density is under 0.001 electrons per bohr³.", "The remaining notes are on the crystal's structure and ground state.", "The magnetic order is undecided, since the lowest states are too close to rank with confidence."]}, "run_times": {"this_property": ["Our DFT code, r²SCAN+U+rVV10 single point with Bader charges (32 atoms, 48 k-points, spin-polarised): 2.3 min on 16 vCPUs (Intel Xeon)."]}}